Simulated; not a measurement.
{"formula": "LiBH4·H2O", "space_group": "P2_1/c", "property": "one free layer's structure and bands, and the energy to peel it off the crystal", "method": {"name": "r²SCAN+rVV10, with HSE06 for the gap that is marked so", "program": "dft", "known_error": "In our tests its exfoliation energies lay within the wide scatter of measurements for three crystals and 35% under the one measurement for a fourth, the gaps of 11 monolayers were on average a fifth narrower than tunnelling spectra give on a substrate (which itself narrows them), and the ionisation energies of three dichalcogenides were within 0.15 eV of the usual values on a substrate, so that with the narrow gaps their affinities came out 0.4 to 0.6 eV too large, while wide-gap BN's ionisation energy was 1.5 eV too small. Those tests were all without HSE06."}, "notes": ["Energies are for each Å² that the layer has in the crystal.", "The layers touch through hydrogen atoms and may be held by hydrogen bonds, which hold none of the crystals in our tests.", "The layer's values leave out spin–orbit coupling.", "The shortest contact between the crystal's layers is H–H.", "The layer was relaxed with about 14 Å of vacuum between its images, keeping its symmetry, and wasn't tested for distortions or unstable vibrations. Its cell is converged to about 0.3% by its stress, with any steps made between relaxations in fixed cells.", "The space group and the ground state are the bulk crystal's, as are the sizes of the errors in the later notes, though their warnings about the method hold for the layer too.", "The remaining notes are on the crystal's structure and ground state.", "The gap in r²SCAN+rVV10 is typically 20 to 30% too narrow, by our tests."], "caution": "Some of these results are doubtful; see the notes after them.", "structure": {"free_layer": {"layer_group_in_its_standard_setting": "p2_1/b11", "cell": {"a": 5.729, "b": 9.737, "gamma": 90.0}, "columns": ["element", "x", "y", "height_Å"], "atoms": [["Li", 0.5661, 0.6428, -0.117], ["Li", 0.9339, 0.1427, -0.117], ["Li", 0.066, 0.8572, 0.117], ["Li", 0.434, 0.3573, 0.117], ["H", 0.5587, 0.4562, -1.981], ["H", 0.9413, 0.9562, -1.981], ["H", 0.5373, 0.7504, -1.788], ["H", 0.9627, 0.2504, -1.788], ["H", 0.1966, 0.7811, -1.662], ["H", 0.3034, 0.2811, -1.662], ["H", 0.0881, 0.4424, -1.643], ["H", 0.4119, 0.9424, -1.643], ["H", 0.7, 0.9472, -1.284], ["H", 0.8, 0.4472, -1.284], ["H", 0.0991, 0.3191, -0.071], ["H", 0.4009, 0.819, -0.071], ["H", 0.5991, 0.1809, 0.071], ["H", 0.9009, 0.681, 0.071], ["H", 0.2, 0.5528, 1.284], ["H", 0.3, 0.0528, 1.284], ["H", 0.5881, 0.0576, 1.643], ["H", 0.9119, 0.5576, 1.643], ["H", 0.6966, 0.7189, 1.662], ["H", 0.8034, 0.2189, 1.662], ["H", 0.0373, 0.7496, 1.788], ["H", 0.4627, 0.2496, 1.788], ["H", 0.0587, 0.0438, 1.981], ["H", 0.4413, 0.5438, 1.981], ["B", 0.1135, 0.3229, -1.3], ["B", 0.3865, 0.8229, -1.3], ["B", 0.6135, 0.1771, 1.3], ["B", 0.8865, 0.6771, 1.3], ["O", 0.6354, 0.4707, -1.134], ["O", 0.8646, 0.9707, -1.134], ["O", 0.1354, 0.0293, 1.134], ["O", 0.3646, 0.5293, 1.134]], "relaxed_in": "r²SCAN+rVV10"}, "bulk_crystal": {"cell": {"a": 5.96, "b": 6.056, "c": 9.744, "beta": 115.17}, "sites": [["Li", "4e", 0.0025, 0.0701, 0.3623], ["H", "4e", 0.0072, 0.0991, 0.8111], ["H", "4e", 0.2062, 0.2043, 0.1053], ["H", "4e", 0.2689, 0.5805, 0.6267], ["H", "4e", 0.2954, 0.7137, 0.2926], ["H", "4e", 0.3152, 0.0365, 0.3298], ["H", "4e", 0.3774, 0.0979, 0.6239], ["B", "4e", 0.2185, 0.6071, 0.7345], ["O", "4e", 0.2028, 0.139, 0.5804]], "relaxed_in": "r²SCAN+rVV10", "starting_structure": "a calculated one from the Materials Cloud three-dimensional crystals database, as copied in the data set Massive Atomic Diversity"}}, "values": {"exfoliation_energy_meV_per_Å2": 18.7, "exfoliation_energy_meV_per_atom": 31, "layer_band_gap_eV": 6.83, "layer_gap_is_direct": null, "layer_least_direct_gap_eV": 6.86, "layer_least_direct_gap_at": "Γ", "layer_band_gap_hse06_eV": 7.34, "layer_ionisation_energy_eV": 7.6, "layer_electron_affinity_eV": 0.77, "layer_magnetic_order": "none", "layer_thickness_between_outermost_nuclei_Å": 3.96, "layer_strain_when_freed_percent": {"least": -5.4, "greatest": -0.1}, "layer_spacing_in_the_crystal_Å": 5.39, "shortest_contact_between_layers_Å": 1.88}, "ground_state": {"method": "r²SCAN+rVV10", "program": "dft", "energy_above_hull_meV_per_atom": 86, "magnetic_order": "none"}, "notes_on_the_results": {"notes": ["The layer's gap comes out indirect, with its valence top at S and its conduction bottom at Γ, but by under 0.1 eV, too little for the method to settle.", "In HSE06, by the DFT code, at the same positions and without spin–orbit coupling, the layer's gap is 7.34 eV, direct or nearly so. The crystal's gap in HSE06 is 7.96 eV.", "The lowest empty level lies so near the vacuum's that it may be a diffuse state, which spreads out from the layer's faces. Its depth, and so the gap and the affinity, can depend much on the functional."]}, "run_times": {"this_property": ["r²SCAN+rVV10 single point, 21 runs (36 atoms): from 5 s (60 k-points) to 13 s (12 k-points, cell with vacuum) on 16 vCPUs, summing to 2.7 min.", "r²SCAN+rVV10 relaxation in a fixed cell, 11 runs (36 atoms): from 11 s (12 k-points, cell with vacuum, 5 steps) to 17 s (60 k-points, 8 steps) on 16 vCPUs (AMD EPYC), summing to 2.6 min.", "r²SCAN+rVV10 single point with band energies, 2 runs (36 atoms, 12 k-points, cell with vacuum): 11 s (bands at 22 k-points) and 16 s (bands at 46 k-points) on 16 vCPUs (AMD EPYC).", "HSE06 single point with band energies (36 atoms, 6 k-points, bands at 1 k-point, cell with vacuum): 14 s on 32 vCPUs (AMD EPYC).", "HSE06 single point with band energies (36 atoms, 18 k-points, bands at 1 k-point): 12 s on 16 vCPUs (AMD EPYC).", "Together these used 1.7 vCPU-hours."]}}